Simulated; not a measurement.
{"formula": "La2Pd4BiAs3", "space_group": "P-4m2", "property": "plasma frequency and Fermi velocity", "method": {"name": "r²SCAN", "program": "The DFT code and BoltzTraP2 26.3.1", "known_error": "In our tests on 28 metals, its plasma frequencies missed the measured ones by 13% in the median and were mostly too high, most of all in the magnets Fe and FeSn, at 1.7 and 2.6 times the measured."}, "notes": ["BoltzTraP2 interpolated the bands from 1632 irreducible k-points. The sums over the Fermi surface are at 300 K, without spin–orbit coupling. The plasma frequency is Drude's, unscreened. All electrons are taken to have one mean free path λ, which isn't calculated. Correlations that make electrons heavier are left out."], "values": {"plasma_frequency_eV": 3.32, "rms_fermi_velocity_1e5_m_per_s": 3.85, "resistivity_times_mean_free_path_1e-16_ohm_m2": 18.9, "lowest_plasma_frequency_eV": 2.43, "highest_plasma_frequency_eV": 3.69, "resistivity_times_mean_free_path_along_best_axis_1e-16_ohm_m2": 15.3, "resistivity_times_mean_free_path_along_worst_axis_1e-16_ohm_m2": 35.8}, "structure": {"cell": {"a": 4.381, "c": 10.917}, "sites": [["La", "2g", 0, 0.5, 0.2259], ["Pd", "1a", 0, 0, 0], ["Pd", "1b", 0.5, 0.5, 0], ["Pd", "2g", 0, 0.5, 0.6503], ["Bi", "1c", 0.5, 0.5, 0.5], ["As", "1d", 0, 0, 0.5], ["As", "2g", 0, 0.5, 0.874]], "relaxed_in": "r²SCAN", "starting_structure": "a calculated one from the Alexandria database"}, "ground_state": {"method": "r²SCAN", "program": "dft", "energy_above_hull_meV_per_atom": 80, "magnetic_order": "none"}, "notes_on_the_results": {"notes": ["The plasma frequency is 3.69 eV in the ab plane and 2.43 along c, with a root mean square of 3.32. On their own k-mesh, these sums have 0.60 states per eV and atom at the Fermi level.", "The resistivity times λ is 15.3 × 10⁻¹⁶ Ω m² in the ab plane and 35.8 along c, with a harmonic mean of 18.9."]}, "run_times": {"this_property": ["r²SCAN single point with band energies (10 atoms, 256 k-points, bands at 50 k-points): 32 s on 4 vCPUs (Intel Xeon).", "r²SCAN single point with band energies, 9 runs (10 atoms, 256 k-points): from 11 s (bands at 105 k-points) to 75 s (bands at 320 k-points) on 16 vCPUs, summing to 5.0 min.", "BoltzTraP2, band interpolation and Boltzmann transport, 5 runs (10 atoms, 5 bands): from 4 s (50 irreducible k-points) to 22 s (1,632 irreducible k-points) on 4 vCPUs (AMD EPYC), summing to 41 s.", "Together these used 86 vCPU-minutes."]}}